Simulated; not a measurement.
{"formula": "Zr3CN2", "space_group": "Immm", "property": "shifts of the vibrations at Γ with pressure", "method": {"name": "harmonic modes at Γ, from force constants by perturbation theory in r²SCAN, in cells with 2% less and more volume, with the shape and atoms relaxed", "program": "The DFT code, with our own scripts for the modes and their slopes", "known_error": "In our only test on a metal, Sb, the slope was nearly twice the measured one, while in 14 insulators without moments, half of 62 measured slopes, all under 10 cm⁻¹ per GPa, were met within 0.4."}, "notes": ["A Grüneisen parameter is −d ln ν/d ln V, and a slope is that times the frequency over the bulk modulus, both at zero pressure and 0 K.", "In our tests on 20 non-magnetic metals in r²SCAN, 1.5 times the k-points along each axis changed the highest line's Grüneisen parameter by 3% or less in 18, and by 10 and 14% in the other two.", "In our tests, two codes' Grüneisen parameters differed by up to 0.15 for lines above 170 cm⁻¹, and mostly by up to 0.4 for those from 90 to 150, and none under 90 was compared.", "The k-points can move a metal's low modes far: in our tests a denser mesh raised one by half in one metal, and made a large imaginary one real in another."], "caution": "Some of these results are doubtful; see the notes after them.", "structure": {"cell": {"a": 3.273, "b": 4.622, "c": 9.837}, "sites": [["Zr", "2a", 0, 0, 0], ["Zr", "4i", 0, 0, 0.3359], ["C", "2d", 0.5, 0, 0.5], ["N", "4j", 0.5, 0, 0.1656]], "relaxed_in": "r²SCAN", "starting_structure": "a calculated one from the Alexandria database"}, "values": {"highest_mode_slope_cm-1_per_GPa": 2.8, "highest_mode_gruneisen_parameter": 1.23, "least_gruneisen_parameter_of_modes_from_50_cm-1": 1.23, "modes": [{"frequency_cm-1": 180, "symmetry": "B3u", "allowed_in": "infrared", "gruneisen_parameter": 2.15, "slope_cm-1_per_GPa": 1.6, "kinetic_energy_and_motion": "Zr 100%"}, {"frequency_cm-1": 185, "symmetry": "B2g", "allowed_in": "Raman", "gruneisen_parameter": 2.24, "slope_cm-1_per_GPa": 1.7, "kinetic_energy_and_motion": "Zr 100%"}, {"frequency_cm-1": 223, "symmetry": "B3g", "allowed_in": "Raman", "gruneisen_parameter": 1.83, "slope_cm-1_per_GPa": 1.6, "kinetic_energy_and_motion": "Zr 100%"}, {"frequency_cm-1": 225, "symmetry": "B1u", "allowed_in": "infrared", "gruneisen_parameter": 1.83, "slope_cm-1_per_GPa": 1.6, "kinetic_energy_and_motion": "Zr 100%"}, {"frequency_cm-1": 233, "symmetry": "B2u", "allowed_in": "infrared", "gruneisen_parameter": 1.55, "slope_cm-1_per_GPa": 1.4, "kinetic_energy_and_motion": "Zr 99%"}, {"frequency_cm-1": 239, "symmetry": "Ag", "allowed_in": "Raman", "gruneisen_parameter": 1.65, "slope_cm-1_per_GPa": 1.6, "kinetic_energy_and_motion": "Zr 100%"}, {"frequency_cm-1": 441, "symmetry": "B3g", "allowed_in": "Raman", "gruneisen_parameter": 1.86, "slope_cm-1_per_GPa": 3.3, "kinetic_energy_and_motion": "N 100%; stretches Zr–N"}, {"frequency_cm-1": 442, "symmetry": "B2u", "allowed_in": "infrared", "gruneisen_parameter": 2.03, "slope_cm-1_per_GPa": 3.6, "kinetic_energy_and_motion": "N 91%; stretches Zr–N"}, {"frequency_cm-1": 460, "symmetry": "B3u", "allowed_in": "infrared", "gruneisen_parameter": 2.08, "slope_cm-1_per_GPa": 3.8, "kinetic_energy_and_motion": "N 90%; stretches Zr–N"}, {"frequency_cm-1": 472, "symmetry": "B1u", "allowed_in": "infrared", "gruneisen_parameter": 2.02, "slope_cm-1_per_GPa": 3.8, "kinetic_energy_and_motion": "N 87%; stretches Zr–N"}, {"frequency_cm-1": 477, "symmetry": "B2g", "allowed_in": "Raman", "gruneisen_parameter": 1.77, "slope_cm-1_per_GPa": 3.4, "kinetic_energy_and_motion": "N 100%; stretches Zr–N"}, {"frequency_cm-1": 482, "symmetry": "Ag", "allowed_in": "Raman", "gruneisen_parameter": 1.63, "slope_cm-1_per_GPa": 3.1, "kinetic_energy_and_motion": "N 100%; stretches Zr–N"}, {"frequency_cm-1": 567, "symmetry": "B2u", "allowed_in": "infrared", "gruneisen_parameter": 1.37, "slope_cm-1_per_GPa": 3.1, "kinetic_energy_and_motion": "C 95%; stretches Zr–C"}, {"frequency_cm-1": 574, "symmetry": "B1u", "allowed_in": "infrared", "gruneisen_parameter": 1.36, "slope_cm-1_per_GPa": 3.1, "kinetic_energy_and_motion": "C 94%; stretches Zr–C"}, {"frequency_cm-1": 575, "symmetry": "B3u", "allowed_in": "infrared", "gruneisen_parameter": 1.23, "slope_cm-1_per_GPa": 2.8, "kinetic_energy_and_motion": "C 96%; stretches Zr–C"}], "bulk_modulus_GPa": 251, "percent_change_of_axes_for_1_percent_of_volume": {"a": 0.33, "b": 0.32, "c": 0.34}}, "ground_state": {"method": "r²SCAN", "program": "dft", "energy_above_hull_meV_per_atom": 0, "magnetic_order": "none"}, "notes_on_the_results": {"notes": ["If it's really a metal, free electrons largely hide the infrared lines.", "A separate calculation of its harmonic spectrum, by frozen waves, found no imaginary mode at its own wavevectors."]}, "run_times": {"this_property": ["r²SCAN relaxation in a fixed cell, 8 runs (6 atoms, 1,125 k-points): from 6 s (2 steps) to 18 s (4 steps) on 16 vCPUs (Intel Xeon), summing to 88 s.", "r²SCAN DFPT Γ-point phonons with their ground state, 3 runs (6 atoms, 1,125 k-points): 2.3 to 7.9 min each on 16 vCPUs, summing to 18 min.", "Together these used 5.2 vCPU-hours."]}}